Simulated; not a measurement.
{"title": "HBr splitting its H–Br bond, from starts over Cu and O, on bare Cu₂O(111)", "sort": "an etchant's dissociation", "process": "chemical etching, by neutral molecules or atoms in a vacuum, with no ions, light or solvent", "equation": "the surface + HBr(g) → Br (on 1 Cu) + H (on 1 O), with the surface's Cu78–Cu90 formed, and Cu77–Cu84 parted", "notation": "A star marks an atom that is bound to the rest of the solid, a dot a dangling bond, and (g) one molecule or atom in the gas.", "surface": "bare Cu₂O(111).", "molecules": ["HBr, hydrogen bromide"], "series": [{"series": "A molecule parts over two of the surface's atoms (the proton's relay: none; the surface: bare Cu₂O(111); the atoms to which its halves are drawn: Cu and O)", "what_changes": "the etchant", "here": "HBr"}, {"series": "A molecule parts over two of the surface's atoms (the etchant: HBr; the proton's relay: none; the atoms to which its halves are drawn: a cation and O)", "what_changes": "the surface and its site", "here": "bare Cu₂O(111); Cu and O"}], "method": {"slab": "The slab was cut from the bulk crystal, with 4 trilayers, of which the lowest 2 are held. Its back is bare and relaxed. For this record DFT relaxed all but the 48 held atoms of the slab's 96 (Cu₆₄O₃₂), in a periodic cell of 11.96 by 11.96 Å at 120° (1.24 nm²) that is 25 Å high. The cell's sides and the held atoms' places were set beforehand, with our DFT code, another plane-wave PAW code.", "dft": "Plane-wave PAW DFT in VASP 6.6.1, with a cutoff of 500 eV, the Γ point alone, Gaussian smearing of 0.01 eV and a dipole correction. Each gas is one molecule in a box, at the same cutoff. The PAW datasets are VASP's Br_GW, Cu_GW, H_GW and O_GW_new, whose projectors are applied in real space on slabs. Structures were converged on r²SCAN+rVV10's own forces, to 0.03 eV/Å unless a doubt says otherwise, by our optimiser, in which a learned potential only chooses the next point. Each energy is then a single point from a fresh start, with its total moment held at a whole number. Where a closed shell on a slab had orbitals that polarise easily, or a narrow gap, a start with opposed moments was tried too, and a triplet if that won, if the gap was narrow or, in r²SCAN+rVV10, if one atom had filled and empty levels close together. A molecule with a small gap was tried at other total moments. Other methods began from r²SCAN+rVV10's moments, and on a slab kept an open shell's total. The lowest state is given, and that search can miss a lower one. The values in HSE06-D3(BJ), rev-vdW-DF2 and RPBE are such single points on r²SCAN+rVV10's structures, and not those methods' own minima or saddles. RPBE has no dispersion term, so can put a state that dispersion binds, as it does a large adsorbed molecule, far too high. Short launches in RPBE start each run, seed its spins, and print the charges of r²SCAN+rVV10's orbitals, which they then hold still. Their energies and forces, of which VASP can warn, aren't used. HSE06's exact exchange is on VASP's coarser grid (PRECFOCK = Fast), which by an estimate puts about 1% of such cases off by 0.02 to 0.05 eV, or over 10% of a small value.", "search": "Paths were searched with the potential PET-MAD (PET-MAD-S 1.6, learned from r²SCAN without spin), with D3(BJ) added. From 2 choices of reacting atoms it relaxed 80 poses with the bonds half made, tried to climb from 8 of them to saddles, and drove the bonds from 10 other starts, and found 10 paths, repeats included. One of the lowest paths was then tried in DFT. A lower path, or another reaction altogether, may exist. Any barrier between the gas and the path's start wasn't searched for in DFT. Beside those counts, a second search from 29 new starts, with another learned potential, offered DFT no further path.", "zero_point_terms": "They are harmonic, from the vibrations of 9 atoms at and around the reacting bonds, with all the others held. DFT's are from central differences of 0.03 Å, which soften the turning of an X–H, so that a free H₂'s or HF's reads up to about 200i cm⁻¹. "}, "known_errors": ["This sort of step hasn't been checked against measurements. Where 17 saddles from the same search were set against experiments, mostly for small molecules on silicon and metals, r²SCAN+rVV10's energy from the gas was off by 0.38 eV on average (70% of their mean size), and too low in 16. These checks, and any counts of repeated searches, are from calculations in our DFT code, another code. The quickest 26 of 28 steps that were searched afresh in both codes had the same sort of outcome, though in one a search found only a part of the path. Their r²SCAN+rVV10 barriers and other energies differed by a mean 0.018 eV (under 2%), and by at most 0.05 eV but for two reaction energies (0.13 and 0.28 eV), whose searches probably found different products. The other 2 weren't compared.", "In a random 44 steps with a whole barrier, a harder search from another seed moved that by a mean 0.04 eV (3%), and lowered no highest saddle by over 0.05 eV, but in two it found only a barrier 0.3 or 0.5 eV (5 or 48%) higher. Of eight with a partial or stray path, it lowered one by 1.05 eV (75% of those barriers' mean). Of 11 with no barrier, it gave a saddle in one. ", "Energies are electronic ones, extrapolated to no smearing, with no zero-point, thermal or entropy terms and no spin–orbit coupling. They hold for this slab and coverage, and the slab's size wasn't varied for this case."], "doubts": ["Some of these results are doubtful; see the notes after them."], "reacting_bonds": {"mechanism_searched": "The molecule's Br is drawn towards Cu, but may end elsewhere. Its H is drawn towards O, but may end elsewhere.", "site_and_mechanism": "over two atoms that aren't bonded", "bonds_to_break": ["Br97–H98"], "pairs_that_the_search_drew_together": ["Cu77–Br97", "O94–H98"]}, "outcome": "No barrier was found along this path. DFT followed it downhill to the reacted state. It starts 0.25 eV below the reactants apart, with the gas's nearest atom 2.7 Å from one of the surface's.", "values": [{"quantity": "barrier from the path's start to its end", "definition": "No saddle was found, in r²SCAN+rVV10. The other methods didn't test that.", "eV": {"r²SCAN+rVV10": 0.0}}, {"quantity": "reaction energy", "definition": "The energy of the path's end less that of the reactants apart. It's negative where the step releases energy. The product is the minimum in which this path ends, and may not be the lowest.", "eV": {"r²SCAN+rVV10": -2.07, "HSE06-D3(BJ)": -2.31, "rev-vdW-DF2": -1.85, "RPBE": -1.35}, "agreement": "The slab's 3 methods with dispersion agree on the sign, and span 0.46 eV, or 22% of r²SCAN+rVV10's value. RPBE, without dispersion, has the same sign as r²SCAN+rVV10.", "zero_point_term_to_add_eV": {"r²SCAN+rVV10": 0.15}}], "notes": ["A separate search over sites and conformers found no product of this equation alone that lies more than 0.05 eV below this path's."], "states": {"about": "All of these are r²SCAN+rVV10's, unless a key names another method. An atom's number is its place in the cell, and a bonded neighbour is any atom within about 1.3 times the sum of the covalent radii, which at a saddle can be a mere contact. Energies count from the surface before the step, with any arriving gas far away. Stiff vibrations are the harmonic ones above 1300 cm⁻¹, of the atoms around the reacting bonds alone. A slab's gap and edges are those of the whole thin slab at its k-points, surface states and underside included, so they aren't the material's own. Where a molecule has no bound empty level, its LUMO is a state of its box. The dipole is the whole cell's, and is positive where its positive end is on top. Bader's charges are from VASP's smooth valence density, in basins that critic2 found, and in tests lay up to 0.23 e from those of our DFT code (about 6% of Si's, and 10% of H's). ", "in_order": [{"state": "the surface before the step", "is": "a minimum", "bonded_neighbours_Å": {"Cu77": "O69 1.91, Cu86 2.38, Cu58 2.46, Cu84 2.51, Cu89 2.66, Cu64 2.76", "O94": "Cu86 1.80, Cu82 1.80, Cu89 1.80"}, "bader_charges_e": {"Cu77": 0.31, "O94": -1.04}, "gap_eV": {"r²SCAN+rVV10": 0.88, "HSE06-D3(BJ)": 2.05}, "band_edges_from_the_vacuum_eV": {"r²SCAN+rVV10": {"highest_filled": -5.2, "lowest_empty": -4.31}, "HSE06-D3(BJ)": {"highest_filled": -5.84, "lowest_empty": -3.79}}, "dipole_e_Å": 0.02}, {"state": "the arriving gas", "is": "a molecule of HBr", "lengths_Å": {"Br97–H98": 1.42}, "stiff_vibrations_per_cm": [2650], "bonded_neighbours_Å": {"Br97": "H98 1.42", "H98": "Br97 1.42"}, "bader_charges_e": {"Br97": -0.13, "H98": 0.13}, "homo_lumo_gap_eV": {"r²SCAN+rVV10": 6.77, "HSE06-D3(BJ)": 7.31}}, {"state": "the path's start", "is": "no minimum, but the point from which DFT's free relaxation began, as the potential's search placed it", "energy_eV": -0.25, "lengths_Å": {"Br97–H98": 1.42, "Cu77–Br97": 4.08, "O94–H98": 2.67}}, {"state": "the path's end", "is": "a minimum", "energy_eV": -2.07, "lengths_Å": {"Br97–H98": 2.7, "Cu77–Br97": 2.23, "O94–H98": 0.97}, "stiff_vibrations_per_cm": [3611], "bonded_neighbours_Å": {"Cu77": "O69 1.86, Br97 2.23, Cu86 2.66, Cu89 2.75, Cu58 2.80, Cu81 2.83", "O94": "H98 0.97, Cu82 1.85, Cu89 1.91, Cu86 1.93", "Br97": "Cu77 2.23", "H98": "O94 0.97"}, "bader_charges_e": {"Cu77": 0.44, "O94": -1.23, "Br97": -0.52, "H98": 0.67, "sum over the atoms from the gas": 0.15}, "gap_eV": {"r²SCAN+rVV10": 0.85, "HSE06-D3(BJ)": 1.94}, "dipole_e_Å": -0.03, "other_bonds_since_the_reactants": "Cu58–Cu86, Cu77–Cu81, Cu78–Cu90 and Cu80–Cu88 formed, and Cu77–Cu84 parted"}]}, "structures": {"about": "Positions in Å of the reacting groups and the atoms that hold them, with the vacuum along +z. The minima and saddles are r²SCAN+rVV10's. The slab is periodic in its plane, so two bonded atoms may be printed a cell apart.", "the path's start": "Cu58 7.20 9.88 11.32; O69 5.70 10.68 12.13; Cu77 6.15 9.50 13.55; Cu81 7.05 12.67 13.97; Cu82 10.40 7.61 13.95; Cu84 4.45 7.64 13.88; Cu86 7.47 7.56 14.02; Cu89 8.66 10.00 13.95; O94 8.94 8.37 14.69; Br97 6.75 9.48 17.59; H98 7.98 8.93 17.12", "the path's end": "Cu58 7.22 9.84 11.48; O69 5.68 10.68 12.10; Cu77 5.95 10.37 13.92; Cu81 7.02 12.98 14.14; Cu82 10.29 7.72 13.87; Cu84 4.12 7.71 13.88; Cu86 7.31 8.10 13.67; Cu89 8.67 10.56 13.67; O94 8.92 8.82 14.44; Br97 6.32 9.94 16.07; H98 8.72 8.91 15.39"}, "notes_on_the_results": {"doubts": ["This is the stoichiometric face, whose singly bonded Cu have sunk sideways, 1.6 Å from their sites, and move easily. A face without them may be more stable, and wasn't tried.", "By the path's end, Cu78–Cu90 and Cu80–Cu88 formed too. The search didn't ask for that, and the energies include it."]}, "run_times": ["search for the step's paths with the learned potential PET-MAD and D3(BJ) (98 atoms): 525 s on 16 vCPUs (AMD EPYC).", "starts for a second search with the learned potential PET-MAD and D3(BJ) (98 atoms): 329 s on 8 vCPUs (AMD EPYC).", "searches for saddles and their ends with a learned potential, and not DFT (98 atoms): 9 s on one shared H100.", "r²SCAN+rVV10 relaxation in VASP, with the learned potential PET-MAD choosing the steps, 3 runs (96 to 98 atoms): 1,013 to 1,944 s each on 32 vCPUs (AMD EPYC, Intel Xeon).", "r²SCAN+rVV10 single point in VASP, after a rough start in RPBE, 5 runs (96 to 98 atoms): 1,519 to 3,141 s each on 32 vCPUs (AMD EPYC, Intel Xeon).", "r²SCAN+rVV10 relaxation of a molecule in VASP, with the learned potential PET-MAD choosing the steps (2 atoms): 61 s on 8 vCPUs (AMD EPYC).", "r²SCAN+rVV10 single point of a molecule in VASP, after a rough start in RPBE (2 atoms): 95 s on 8 vCPUs (AMD EPYC).", "r²SCAN+rVV10 search for saddles and their ends in VASP, with the learned potential PET-MAD choosing the steps (98 atoms): 3,732 s on 32 vCPUs (AMD EPYC).", "search for the lowest product with the learned potential PET-MAD and D3(BJ) (98 atoms): 206 s on 16 vCPUs (Intel Xeon).", "rev-vdW-DF2 single point of a molecule in VASP, after a rough start in RPBE (2 atoms): 32 s on 8 vCPUs (AMD EPYC).", "RPBE single point of a molecule in VASP, after a rough start in RPBE (2 atoms): 15 s on 8 vCPUs (AMD EPYC).", "HSE06-D3(BJ) single point of a molecule in VASP, after a rough start in RPBE (2 atoms): 23 s on 8 vCPUs (AMD EPYC).", "rev-vdW-DF2 single point in VASP, after a rough start in RPBE, 2 runs (96 to 98 atoms): 1,116 to 1,150 s each on 16 vCPUs (AMD EPYC, Intel Xeon).", "RPBE single point in VASP, after a rough start in RPBE, 2 runs (96 to 98 atoms): 627 to 870 s each on 16 vCPUs (AMD EPYC, Intel Xeon).", "HSE06-D3(BJ) single point in VASP, after a rough start in RPBE, 2 runs (96 to 98 atoms): 3,788 to 4,339 s each on 32 vCPUs (AMD EPYC).", "r²SCAN+rVV10 force constants by finite differences in VASP, 2 runs (96 to 98 atoms): 3,886 to 6,600 s each on 32 vCPUs (AMD EPYC).", "r²SCAN+rVV10 force constants by finite differences in VASP (2 atoms): 238 s on 8 vCPUs (AMD EPYC)."]}